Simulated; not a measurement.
{"material": "Zr₃Cu₄Si₂ on AlGaSb₂(110)", "family": "metallic compounds on III–V and II–VI semiconductors", "design": {"semiconductor": "AlGaSb2", "face": "(110)", "contact": "Zr3Cu4Si2"}, "name": "Zr₃Cu₄Si₂ on AlGaSb₂(110)", "semiconductor": "AlGaSb2", "semiconductor_face": "(110)", "contact": "Zr3Cu4Si2", "contact_structure": "relaxed from COD 1539121", "contact_space_group": "P-62m", "spin": "none, so any magnetic order is left out", "terminating_element": null, "segregated_element": null, "method": "Periodic cells of alternating semiconductor and contact, each with two interfaces and its own orientation of the contact, which takes the strain. The learned potential PET-MAD chose each cell's endings and arrangement. Our DFT code then relaxed all but the semiconductor's middle in r²SCAN (PAW, 480 eV). A barrier joins r²SCAN's Fermi level to the bulk's HSE06 band edges through the electrostatic potential in that middle, with spin–orbit coupling in the valence edge. It and the interface energy are means of the cell's two interfaces. The interface energy is against the bulk semiconductor and the strained contact, whose strain energy is the learned potential's, at the chemical potentials given, which are in the middle of any range that is left free, and against the pure element for any added atoms. That with no reservoir has each cell at the potentials that favour it least, of those that the two crystals allow with the difference between the two mixed elements held as given. A relaxation has settled once its forces are under 0.12 eV/Å and the next step promises under 0.03 eV, or once they are under 0.35 eV/Å and two steps have gained under 0.03 eV.", "check_against_measurements": {"summary": "This method failed its comparison with measurements on such contacts. Against 47 published barriers of cleanly laid contacts on III–V crystals, nearly all pure metals and two on an antimony-covered face, it was 0.30 eV off (root mean square), and 0.19 eV too low on average. The difference between two contacts on one crystal was 0.22 eV off, which is worse than the 0.17 eV of predicting none, though the difference between two semiconductors under one metal did beat that. These compounds, the ordered alloys and interface energies are unchecked. So these values are this method's, and aren't known to be a real contact's.", "properties": {}}, "notes": ["every interface is clean and at 0 K; the search lets the outer 3 to 4 Å of each crystal mix, which for a reactive metal can take up most or all of the contact, as that may be only 11 Å thick", "the search is short and can miss the lowest arrangement, and the barriers have no image lowering or band bending", "the k-mesh is shifted to leave out the zone's centre, so states at a band's very edge aren't sampled; a negative barrier means that the Fermi level lies in the band, and its size is rough", "VASP supplied the band edges' small steps from the k-mesh to the true extrema, and the spin–orbit shift", "the two mixed elements' chemical potentials differ as the energies of formation of AlSb and GaSb do, or as nearly as the contact allows", "AlGaSb₂ is an ordered crystal, which stands for the alloy with equal parts", "a parent compound's calculated gap is 0.2 to 0.4 eV too narrow, so this crystal's is probably narrower than the real alloy's"], "caution": "Some of these results are doubtful; see the notes after them.", "electron_barrier_eV": 0.31, "hole_barrier_eV": 0.54, "hse06_band_gap_eV": 0.85, "interface_energy_J_per_m2": 0.86, "interface_energy_with_no_reservoir_J_per_m2": 1.48, "values_are": "means over the cells", "cells_without_a_result": 0, "barrier_standard_error_eV": 0.08, "barrier_standard_error_is": "from the 0.14 eV by which such a contact's cells usually scatter", "chemical_potentials_against_the_elements_eV": {"Al": -0.3, "Ga": -0.23, "Sb": -0.23, "Zr": -0.57, "Cu": -0.42, "Si": -0.85}, "cells": [{"contact_face": "(10-11)", "contact_strains_percent": [-2.8, -3.6], "area_angstrom2": 80.4, "formula": "Al17Cu33Ga18Sb36Si16Zr30", "electron_barrier_eV": 0.32, "hole_barrier_eV": 0.53, "interface_energy_J_per_m2": 0.88, "k_mesh": [4, 2, 1], "largest_force_eV_per_angstrom": 0.075, "relaxation_settled": true, "thickest_mixed_layer_angstrom": 0.9, "contact_atoms": 79, "contact_atoms_over_3.6_angstrom_from_the_semiconductors": 53, "structure_from_the_learned_potential": {"lattice_angstrom": [[0.0, 6.152, 0.0], [-13.075, 0.0, 0.0], [-3.699, 2.133, 39.804]], "species": ["Cu", "Cu", "Si", "Si", "Cu", "Zr", "Cu", "Zr", "Si", "Si", "Cu", "Cu", "Zr", "Cu", "Cu", "Zr", "Zr", "Zr", "Ga", "Ga", "Ga", "Sb", "Zr", "Sb", "Sb", "Sb", "Sb", "Al", "Sb", "Al", "Al", "Ga", "Sb", "Ga", "Ga", "Sb", "Sb", "Sb", "Al", "Sb", "Al", "Sb", "Al", "Ga", "Sb", "Ga", "Sb", "Ga", "Sb", "Sb", "Al", "Sb", "Al", "Sb", "Al", "Ga", "Sb", "Ga", "Sb", "Ga", "Sb", "Sb", "Al", "Sb", "Al", "Sb", "Al", "Ga", "Sb", "Ga", "Sb", "Ga", "Sb", "Sb", "Al", "Al", "Sb", "Al", "Sb", "Sb", "Ga", "Sb", "Ga", "Sb", "Ga", "Sb", "Al", "Sb", "Zr", "Sb", "Al", "Zr", "Zr", "Cu", "Zr", "Zr", "Cu", "Cu", "Si", "Si", "Cu", "Zr", "Cu", "Zr", "Si", "Si", "Cu", "Cu", "Zr", "Zr", "Cu", "Cu", "Zr", "Zr", "Cu", "Cu", "Si", "Si", "Zr", "Zr", "Cu", "Cu", "Si", "Si", "Cu", "Cu", "Zr", "Zr", "Cu", "Cu", "Zr", "Zr", "Cu", "Cu", "Si", "Si", "Zr", "Zr", "Cu", "Cu", "Si", "Si", "Cu", "Cu", "Zr", "Zr", "Cu", "Cu", "Zr", "Zr"], "cartesian_positions_angstrom": [[-10.728, 2.41, -16.309], [-4.138, 5.44, -16.217], [-10.353, 4.699, -16.003], [-3.77, 1.608, -15.81], [-12.929, 1.698, -15.469], [-6.342, 1.153, -15.457], [-6.257, 4.657, -15.415], [-12.9, 4.238, -15.248], [-8.952, 1.633, -14.975], [-2.471, 4.7, -14.742], [-8.564, 5.459, -14.616], [-1.968, 2.42, -14.47], [-11.13, 0.444, -14.195], [-7.556, 3.17, -13.994], [-0.971, 0.207, -13.842], [-4.576, 3.241, -13.705], [-10.254, 3.479, -13.561], [-4.208, 0.157, -13.394], [-6.652, 5.137, -13.067], [-12.452, 4.986, -12.386], [-9.049, 6.05, -12.174], [-6.677, 1.602, -12.159], [-2.058, 4.585, -12.037], [-2.229, 1.651, -11.967], [-11.243, 1.46, -11.59], [-4.38, 4.757, -10.11], [-8.706, 4.607, -9.875], [-6.475, 3.084, -9.89], [-0.05, 4.629, -9.725], [-2.267, 3.061, -9.614], [-10.919, 3.137, -9.618], [-4.398, 6.069, -7.71], [-6.508, 1.558, -7.683], [-8.668, 6.131, -7.652], [-13.057, 0.063, -7.578], [-2.229, 1.465, -7.563], [-10.845, 1.509, -7.552], [-8.716, 4.62, -5.448], [-10.896, 3.076, -5.448], [-4.358, 4.62, -5.448], [-6.537, 3.076, -5.448], [0.0, 4.62, -5.448], [-2.179, 3.076, -5.448], [-8.716, 0.0, -3.269], [-10.896, 1.532, -3.269], [-4.358, 0.0, -3.269], [-6.537, 1.532, -3.269], [0.0, 0.0, -3.269], [-2.179, 1.532, -3.269], [-8.716, 4.62, -1.09], [-10.896, 3.076, -1.09], [-4.358, 4.62, -1.09], [-6.537, 3.076, -1.09], [0.0, 4.62, -1.09], [-2.179, 3.076, -1.09], [-8.716, 0.0, 1.09], [-10.896, 1.532, 1.09], [-4.358, 0.0, 1.09], [-6.537, 1.532, 1.09], [0.0, 0.0, 1.09], [-2.179, 1.532, 1.09], [-8.716, 4.62, 3.269], [-10.896, 3.076, 3.269], [-4.358, 4.62, 3.269], [-6.537, 3.076, 3.269], [0.0, 4.62, 3.269], [-2.179, 3.076, 3.269], [-8.716, 0.0, 5.448], [-10.896, 1.532, 5.448], [-4.358, 0.0, 5.448], [-6.537, 1.532, 5.448], [0.0, 0.0, 5.448], [-2.179, 1.532, 5.448], [-13.041, 4.452, 7.484], [-6.471, 3.265, 7.487], [-2.261, 3.106, 7.576], [-8.807, 4.567, 7.601], [-10.94, 2.892, 7.754], [-4.33, 4.825, 7.781], [-1.724, 1.348, 9.55], [-8.656, 0.011, 9.702], [-6.439, 1.876, 9.767], [-13.011, 5.547, 9.848], [-11.065, 1.529, 10.2], [-4.261, 0.282, 10.257], [-6.614, 4.597, 10.996], [-0.398, 3.161, 11.354], [-3.118, 3.954, 11.365], [-8.499, 1.721, 11.937], [-9.489, 4.6, 11.997], [-2.658, 1.324, 12.158], [-12.109, 5.678, 12.49], [-5.363, 2.397, 12.599], [-1.76, 5.381, 13.055], [-11.277, 2.527, 13.105], [-4.758, 5.567, 13.13], [-7.313, 4.438, 13.621], [-0.76, 1.472, 13.646], [-6.974, 0.699, 13.931], [-0.354, 3.776, 13.967], [-9.454, 3.662, 14.515], [-2.973, 3.29, 14.51], [-2.983, 0.711, 14.557], [-9.524, 0.147, 14.568], [-12.074, 0.702, 15.01], [-5.532, 3.726, 15.037], [-11.674, 4.523, 15.341], [-5.177, 1.417, 15.368], [-1.212, 5.551, 15.906], [-7.739, 2.447, 15.941], [-4.156, 5.34, 16.144], [-10.674, 2.265, 16.144], [-0.522, 2.48, 16.402], [-7.056, 5.525, 16.37], [-3.142, 1.433, 16.951], [-9.657, 4.498, 16.934], [-2.751, 3.764, 17.257], [-9.27, 0.678, 17.276], [-5.316, 3.252, 17.81], [-11.854, 0.186, 17.774], [-5.34, 0.668, 17.802], [-11.852, 3.76, 17.786], [-1.368, 0.688, 18.335], [-7.889, 3.76, 18.371], [-0.978, 4.506, 18.65], [-7.512, 1.424, 18.705], [-3.596, 5.548, 19.209], [-10.117, 2.482, 19.192], [-6.503, 5.343, 19.474], [-13.042, 2.28, 19.427], [-2.897, 2.462, 19.716], [-9.403, 5.559, 19.726], [-5.485, 1.416, 20.26], [-12.025, 4.513, 20.214], [-5.124, 3.756, 20.584], [-11.642, 0.694, 20.526], [-7.688, 3.252, 21.166], [-1.144, 0.178, 21.055], [-7.656, 0.663, 21.154], [-1.154, 3.764, 21.069], [-3.724, 0.663, 21.696], [-10.266, 3.767, 21.636], [-3.342, 4.504, 21.946], [-9.873, 1.429, 21.973], [-5.933, 5.526, 22.595], [-12.499, 2.475, 22.451], [-8.83, 5.321, 22.782], [-2.35, 2.278, 22.728], [-5.252, 2.443, 23.047], [-11.78, 5.582, 22.967]]}, "structure_relaxed_in_r2scan": {"lattice_angstrom": [[0.0, 6.152, 0.0], [-13.075, 0.0, 0.0], [-3.598, 2.144, 39.822]], "species": ["Cu", "Cu", "Si", "Si", "Cu", "Zr", "Cu", "Zr", "Si", "Si", "Cu", "Cu", "Zr", "Cu", "Cu", "Zr", "Zr", "Zr", "Ga", "Ga", "Ga", "Sb", "Zr", "Sb", "Sb", "Sb", "Sb", "Al", "Sb", "Al", "Al", "Ga", "Sb", "Ga", "Ga", "Sb", "Sb", "Sb", "Al", "Sb", "Al", "Sb", "Al", "Ga", "Sb", "Ga", "Sb", "Ga", "Sb", "Sb", "Al", "Sb", "Al", "Sb", "Al", "Ga", "Sb", "Ga", "Sb", "Ga", "Sb", "Sb", "Al", "Sb", "Al", "Sb", "Al", "Ga", "Sb", "Ga", "Sb", "Ga", "Sb", "Sb", "Al", "Al", "Sb", "Al", "Sb", "Sb", "Ga", "Sb", "Ga", "Sb", "Ga", "Sb", "Al", "Sb", "Zr", "Sb", "Al", "Zr", "Zr", "Cu", "Zr", "Zr", "Cu", "Cu", "Si", "Si", "Cu", "Zr", "Cu", "Zr", "Si", "Si", "Cu", "Cu", "Zr", "Zr", "Cu", "Cu", "Zr", "Zr", "Cu", "Cu", "Si", "Si", "Zr", "Zr", "Cu", "Cu", "Si", "Si", "Cu", "Cu", "Zr", "Zr", "Cu", "Cu", "Zr", "Zr", "Cu", "Cu", "Si", "Si", "Zr", "Zr", "Cu", "Cu", "Si", "Si", "Cu", "Cu", "Zr", "Zr", "Cu", "Cu", "Zr", "Zr"], "cartesian_positions_angstrom": [[-10.727, 2.398, -16.338], [-4.136, 5.435, -16.253], [-10.349, 4.7, -16.039], [-3.784, 1.588, -15.869], [-12.919, 1.693, -15.502], [-6.346, 1.124, -15.489], [-6.247, 4.658, -15.385], [-12.889, 4.225, -15.36], [-8.94, 1.593, -14.988], [-2.446, 4.701, -14.77], [-8.542, 5.45, -14.646], [-1.968, 2.41, -14.552], [-11.146, 0.406, -14.214], [-7.544, 3.132, -14.02], [-0.934, 0.193, -13.887], [-4.59, 3.224, -13.817], [-10.239, 3.472, -13.626], [-4.244, 0.11, -13.387], [-6.698, 5.053, -12.956], [-12.374, 4.867, -12.357], [-9.126, 6.04, -12.156], [-6.646, 1.613, -12.16], [-2.087, 4.632, -12.088], [-2.208, 1.655, -12.016], [-11.352, 1.564, -11.657], [-4.37, 4.763, -10.109], [-8.708, 4.641, -9.845], [-6.482, 3.09, -9.886], [-0.044, 4.625, -9.723], [-2.25, 3.045, -9.642], [-10.906, 3.144, -9.626], [-4.384, 6.048, -7.721], [-6.495, 1.555, -7.67], [-8.662, 6.152, -7.636], [-13.076, 0.059, -7.587], [-2.237, 1.474, -7.563], [-10.856, 1.502, -7.56], [-8.716, 4.62, -5.448], [-10.896, 3.076, -5.448], [-4.358, 4.62, -5.448], [-6.537, 3.076, -5.448], [0.0, 4.62, -5.448], [-2.179, 3.076, -5.448], [-8.716, 0.0, -3.269], [-10.896, 1.532, -3.269], [-4.358, 0.0, -3.269], [-6.537, 1.532, -3.269], [0.0, 0.0, -3.269], [-2.179, 1.532, -3.269], [-8.716, 4.62, -1.09], [-10.896, 3.076, -1.09], [-4.358, 4.62, -1.09], [-6.537, 3.076, -1.09], [0.0, 4.62, -1.09], [-2.179, 3.076, -1.09], [-8.716, 0.0, 1.09], [-10.896, 1.532, 1.09], [-4.358, 0.0, 1.09], [-6.537, 1.532, 1.09], [0.0, 0.0, 1.09], [-2.179, 1.532, 1.09], [-8.716, 4.62, 3.269], [-10.896, 3.076, 3.269], [-4.358, 4.62, 3.269], [-6.537, 3.076, 3.269], [0.0, 4.62, 3.269], [-2.179, 3.076, 3.269], [-8.716, 0.0, 5.448], [-10.896, 1.532, 5.448], [-4.358, 0.0, 5.448], [-6.537, 1.532, 5.448], [0.0, 0.0, 5.448], [-2.179, 1.532, 5.448], [-13.055, 4.475, 7.49], [-6.471, 3.268, 7.498], [-2.267, 3.12, 7.57], [-8.814, 4.568, 7.594], [-10.959, 2.901, 7.754], [-4.331, 4.831, 7.759], [-1.732, 1.364, 9.534], [-8.754, 0.011, 9.702], [-6.451, 1.929, 9.801], [-13.033, 5.539, 9.866], [-11.198, 1.578, 10.243], [-4.279, 0.376, 10.283], [-6.646, 4.613, 11.056], [-0.467, 3.187, 11.414], [-3.154, 4.03, 11.335], [-8.577, 1.7, 11.9], [-9.526, 4.572, 12.006], [-2.643, 1.324, 12.158], [-12.151, 5.671, 12.528], [-5.343, 2.404, 12.615], [-1.802, 5.382, 13.098], [-11.319, 2.508, 13.126], [-4.785, 5.581, 13.18], [-7.348, 4.479, 13.678], [-0.784, 1.472, 13.676], [-7.018, 0.734, 13.91], [-0.394, 3.776, 13.991], [-9.468, 3.663, 14.52], [-3.001, 3.3, 14.528], [-3.021, 0.738, 14.575], [-9.54, 0.163, 14.564], [-12.095, 0.686, 15.04], [-5.562, 3.734, 15.057], [-11.699, 4.515, 15.352], [-5.204, 1.434, 15.393], [-1.238, 5.553, 15.905], [-7.775, 2.461, 15.956], [-4.174, 5.338, 16.182], [-10.688, 2.258, 16.156], [-0.512, 2.486, 16.43], [-7.048, 5.546, 16.363], [-3.136, 1.436, 16.99], [-9.657, 4.508, 16.968], [-2.751, 3.766, 17.265], [-9.278, 0.674, 17.28], [-5.313, 3.223, 17.814], [-11.845, 0.16, 17.794], [-5.356, 0.668, 17.808], [-11.852, 3.761, 17.788], [-1.34, 0.696, 18.353], [-7.87, 3.778, 18.382], [-0.965, 4.516, 18.652], [-7.51, 1.434, 18.705], [-3.59, 5.576, 19.169], [-10.113, 2.504, 19.168], [-6.472, 5.337, 19.482], [-13.005, 2.268, 19.436], [-2.837, 2.491, 19.733], [-9.35, 5.587, 19.759], [-5.44, 1.432, 20.255], [-11.976, 4.522, 20.226], [-5.075, 3.771, 20.568], [-11.594, 0.699, 20.538], [-7.635, 3.229, 21.149], [-1.091, 0.151, 21.066], [-7.596, 0.67, 21.154], [-1.096, 3.766, 21.066], [-3.657, 0.68, 21.663], [-10.201, 3.77, 21.636], [-3.277, 4.522, 21.913], [-9.816, 1.439, 21.971], [-5.873, 5.544, 22.564], [-12.45, 2.502, 22.427], [-8.762, 5.328, 22.756], [-2.261, 2.274, 22.701], [-5.147, 2.47, 23.03], [-11.684, 5.593, 23.006]]}}, {"contact_face": "(11-20)", "contact_strains_percent": [-2.7, -5.5], "area_angstrom2": 80.4, "formula": "Al18Cu29Ga22Sb40Si12Zr26", "electron_barrier_eV": 0.18, "hole_barrier_eV": 0.66, "interface_energy_J_per_m2": 0.7, "k_mesh": [4, 4, 1], "largest_force_eV_per_angstrom": 0.09, "relaxation_settled": true, "thickest_mixed_layer_angstrom": 1.9, "contact_atoms": 67, "contact_atoms_over_3.6_angstrom_from_the_semiconductors": 42, "structure_from_the_learned_potential": {"lattice_angstrom": [[4.358, 6.152, 0.0], [-8.716, 6.152, 0.0], [1.852, -2.975, 40.861]], "species": ["Cu", "Cu", "Si", "Si", "Si", "Si", "Zr", "Zr", "Zr", "Zr", "Zr", "Cu", "Zr", "Cu", "Cu", "Cu", "Cu", "Ga", "Ga", "Sb", "Sb", "Ga", "Sb", "Sb", "Zr", "Sb", "Al", "Al", "Sb", "Al", "Sb", "Sb", "Ga", "Sb", "Ga", "Sb", "Ga", "Sb", "Al", "Sb", "Al", "Sb", "Al", "Ga", "Sb", "Ga", "Sb", "Ga", "Sb", "Sb", "Al", "Sb", "Al", "Sb", "Al", "Ga", "Sb", "Ga", "Sb", "Ga", "Sb", "Sb", "Al", "Sb", "Al", "Sb", "Al", "Ga", "Sb", "Ga", "Sb", "Ga", "Sb", "Sb", "Al", "Sb", "Al", "Al", "Sb", "Ga", "Ga", "Sb", "Sb", "Sb", "Ga", "Sb", "Sb", "Al", "Al", "Al", "Sb", "Zr", "Sb", "Sb", "Ga", "Sb", "Ga", "Ga", "Ga", "Zr", "Zr", "Zr", "Zr", "Zr", "Zr", "Cu", "Cu", "Cu", "Cu", "Cu", "Cu", "Cu", "Cu", "Si", "Si", "Si", "Si", "Zr", "Zr", "Zr", "Zr", "Zr", "Zr", "Cu", "Cu", "Cu", "Cu", "Cu", "Cu", "Cu", "Cu", "Si", "Si", "Si", "Si", "Zr", "Zr", "Zr", "Zr", "Zr", "Zr", "Cu", "Cu", "Cu", "Cu", "Cu", "Cu"], "cartesian_positions_angstrom": [[-4.296, 8.011, -15.883], [-6.421, 4.971, -15.877], [-0.338, 7.583, -15.89], [-2.544, 4.523, -15.875], [0.492, 2.393, -15.843], [2.671, 5.475, -15.847], [0.058, 4.993, -15.334], [-2.112, 1.924, -15.333], [-8.187, 6.235, -14.43], [-6.033, 9.319, -14.402], [-2.43, 6.836, -14.374], [-3.189, 9.612, -14.37], [-4.679, 3.653, -14.361], [-5.382, 6.444, -14.137], [2.08, 5.789, -13.554], [-2.039, 4.245, -13.541], [-0.005, 2.776, -13.509], [-0.037, 5.209, -12.532], [-3.859, 5.399, -12.349], [-2.333, 1.943, -12.365], [-4.069, 8.205, -12.254], [-4.964, 11.035, -12.234], [-0.949, 8.004, -12.029], [-7.026, 7.601, -12.02], [-2.259, 10.766, -12.008], [0.007, 4.614, -9.898], [-2.19, 3.118, -9.87], [2.119, 3.008, -9.81], [-4.328, 4.761, -9.757], [-1.989, 9.09, -9.75], [-4.311, 10.631, -9.642], [2.15, 7.708, -7.686], [0.038, 6.1, -7.665], [-6.574, 7.681, -7.61], [4.319, 6.194, -7.595], [-2.128, 7.632, -7.581], [-4.377, 6.229, -7.557], [-4.358, 4.62, -5.448], [-2.179, 9.228, -5.448], [-4.358, 10.772, -5.448], [2.179, 3.076, -5.448], [0.0, 4.62, -5.448], [-2.179, 3.076, -5.448], [-4.358, 6.152, -3.269], [-2.179, 7.684, -3.269], [4.358, 6.152, -3.269], [-6.537, 7.684, -3.269], [0.0, 6.152, -3.269], [2.179, 7.684, -3.269], [-4.358, 4.62, -1.09], [-2.179, 9.228, -1.09], [-4.358, 10.772, -1.09], [2.179, 3.076, -1.09], [0.0, 4.62, -1.09], [-2.179, 3.076, -1.09], [-4.358, 6.152, 1.09], [-2.179, 7.684, 1.09], [4.358, 6.152, 1.09], [-6.537, 7.684, 1.09], [0.0, 6.152, 1.09], [2.179, 7.684, 1.09], [-4.358, 4.62, 3.269], [-2.179, 9.228, 3.269], [-4.358, 10.772, 3.269], [2.179, 3.076, 3.269], [0.0, 4.62, 3.269], [-2.179, 3.076, 3.269], [-4.358, 6.152, 5.448], [-2.179, 7.684, 5.448], [4.358, 6.152, 5.448], [-6.537, 7.684, 5.448], [0.0, 6.152, 5.448], [2.179, 7.684, 5.448], [-4.348, 10.767, 7.586], [-6.52, 9.236, 7.598], [0.004, 4.597, 7.607], [-2.191, 9.21, 7.625], [-2.193, 3.084, 7.638], [-4.38, 4.609, 7.679], [-8.612, 6.22, 9.682], [-0.053, 6.191, 9.715], [-2.245, 7.653, 9.8], [-6.492, 7.767, 9.807], [2.202, 7.642, 9.865], [-4.413, 6.1, 9.913], [-4.262, 10.78, 11.784], [-0.047, 4.77, 11.944], [2.158, 3.186, 11.989], [-2.192, 3.106, 12.029], [-2.218, 9.057, 12.056], [-4.434, 4.552, 12.156], [2.305, 6.24, 12.964], [-6.918, 7.655, 14.09], [-2.973, 7.855, 14.337], [-4.068, 11.554, 14.563], [-1.975, 2.501, 14.656], [2.358, 3.999, 14.68], [-5.354, 4.795, 14.778], [0.117, 5.498, 14.797], [-2.554, 5.203, 15.575], [-0.334, 8.141, 15.64], [2.421, 6.234, 16.311], [-5.082, 7.12, 16.35], [0.28, 3.153, 16.408], [-2.905, 9.942, 16.479], [-7.902, 6.578, 16.845], [-5.674, 9.752, 16.979], [-0.275, 5.862, 17.427], [-4.595, 4.323, 17.419], [-2.468, 2.772, 17.487], [-2.437, 7.359, 17.588], [-2.441, 5.064, 18.227], [-0.273, 8.176, 18.256], [-6.371, 5.588, 18.311], [-0.673, 1.511, 18.325], [1.505, 4.621, 18.385], [-4.23, 8.652, 18.443], [-4.602, 11.261, 19.108], [-6.816, 8.152, 19.076], [1.478, 6.944, 19.714], [-0.704, 3.85, 19.714], [-1.994, 9.418, 19.746], [-4.189, 6.299, 19.733], [-3.53, 3.552, 20.049], [-1.358, 6.624, 20.036], [-0.261, 1.247, 20.843], [1.922, 4.321, 20.84], [-6.797, 5.862, 20.852], [-4.628, 8.937, 20.866], [-4.615, 11.245, 21.7], [-6.798, 8.16, 21.688], [-4.994, 4.594, 21.696], [-2.822, 7.664, 21.676], [-2.065, 2.515, 21.671], [0.114, 5.592, 21.661], [-0.265, 8.165, 22.338], [-2.437, 5.092, 22.339], [-2.834, 9.984, 23.071], [-5.01, 6.912, 23.076], [2.307, 6.346, 23.055], [0.134, 3.269, 23.048], [-7.882, 6.627, 23.373], [-5.699, 9.697, 23.356], [-4.603, 4.298, 24.177], [-2.416, 7.375, 24.175], [-2.456, 2.783, 24.145], [-0.282, 5.855, 24.145]]}, "structure_relaxed_in_r2scan": {"lattice_angstrom": [[4.358, 6.152, 0.0], [-8.716, 6.152, 0.0], [1.862, -2.984, 40.838]], "species": ["Cu", "Cu", "Si", "Si", "Si", "Si", "Zr", "Zr", "Zr", "Zr", "Zr", "Cu", "Zr", "Cu", "Cu", "Cu", "Cu", "Ga", "Ga", "Sb", "Sb", "Ga", "Sb", "Sb", "Zr", "Sb", "Al", "Al", "Sb", "Al", "Sb", "Sb", "Ga", "Sb", "Ga", "Sb", "Ga", "Sb", "Al", "Sb", "Al", "Sb", "Al", "Ga", "Sb", "Ga", "Sb", "Ga", "Sb", "Sb", "Al", "Sb", "Al", "Sb", "Al", "Ga", "Sb", "Ga", "Sb", "Ga", "Sb", "Sb", "Al", "Sb", "Al", "Sb", "Al", "Ga", "Sb", "Ga", "Sb", "Ga", "Sb", "Sb", "Al", "Sb", "Al", "Al", "Sb", "Ga", "Ga", "Sb", "Sb", "Sb", "Ga", "Sb", "Sb", "Al", "Al", "Al", "Sb", "Zr", "Sb", "Sb", "Ga", "Sb", "Ga", "Ga", "Ga", "Zr", "Zr", "Zr", "Zr", "Zr", "Zr", "Cu", "Cu", "Cu", "Cu", "Cu", "Cu", "Cu", "Cu", "Si", "Si", "Si", "Si", "Zr", "Zr", "Zr", "Zr", "Zr", "Zr", "Cu", "Cu", "Cu", "Cu", "Cu", "Cu", "Cu", "Cu", "Si", "Si", "Si", "Si", "Zr", "Zr", "Zr", "Zr", "Zr", "Zr", "Cu", "Cu", "Cu", "Cu", "Cu", "Cu"], "cartesian_positions_angstrom": [[-4.311, 8.013, -15.875], [-6.455, 4.984, -15.908], [-0.33, 7.59, -15.811], [-2.544, 4.517, -15.854], [0.481, 2.391, -15.815], [2.655, 5.496, -15.811], [0.05, 4.991, -15.31], [-2.107, 1.936, -15.298], [-8.181, 6.23, -14.416], [-6.032, 9.327, -14.404], [-2.463, 6.836, -14.378], [-3.211, 9.632, -14.335], [-4.72, 3.738, -14.39], [-5.389, 6.469, -14.123], [2.057, 5.82, -13.544], [-2.053, 4.236, -13.529], [-0.015, 2.786, -13.508], [-0.058, 5.213, -12.522], [-3.822, 5.352, -12.307], [-2.284, 1.947, -12.339], [-4.066, 8.2, -12.237], [-4.992, 11.02, -12.253], [-0.941, 8.055, -12.118], [-7.096, 7.626, -12.009], [-2.252, 10.836, -11.984], [0.019, 4.615, -9.887], [-2.161, 3.088, -9.844], [2.148, 3.009, -9.814], [-4.308, 4.718, -9.734], [-1.984, 9.067, -9.757], [-4.289, 10.628, -9.663], [2.16, 7.688, -7.66], [0.036, 6.097, -7.665], [-6.562, 7.677, -7.61], [4.335, 6.175, -7.602], [-2.129, 7.627, -7.577], [-4.369, 6.213, -7.566], [-4.358, 4.62, -5.448], [-2.179, 9.228, -5.448], [-4.358, 10.772, -5.448], [2.179, 3.076, -5.448], [0.0, 4.62, -5.448], [-2.179, 3.076, -5.448], [-4.358, 6.152, -3.269], [-2.179, 7.684, -3.269], [4.358, 6.152, -3.269], [-6.537, 7.684, -3.269], [0.0, 6.152, -3.269], [2.179, 7.684, -3.269], [-4.358, 4.62, -1.09], [-2.179, 9.228, -1.09], [-4.358, 10.772, -1.09], [2.179, 3.076, -1.09], [0.0, 4.62, -1.09], [-2.179, 3.076, -1.09], [-4.358, 6.152, 1.09], [-2.179, 7.684, 1.09], [4.358, 6.152, 1.09], [-6.537, 7.684, 1.09], [0.0, 6.152, 1.09], [2.179, 7.684, 1.09], [-4.358, 4.62, 3.269], [-2.179, 9.228, 3.269], [-4.358, 10.772, 3.269], [2.179, 3.076, 3.269], [0.0, 4.62, 3.269], [-2.179, 3.076, 3.269], [-4.358, 6.152, 5.448], [-2.179, 7.684, 5.448], [4.358, 6.152, 5.448], [-6.537, 7.684, 5.448], [0.0, 6.152, 5.448], [2.179, 7.684, 5.448], [-4.354, 10.797, 7.59], [-6.512, 9.241, 7.612], [0.007, 4.607, 7.592], [-2.209, 9.214, 7.63], [-2.198, 3.098, 7.632], [-4.394, 4.614, 7.655], [-8.625, 6.242, 9.701], [-0.053, 6.197, 9.699], [-2.27, 7.63, 9.775], [-6.484, 7.78, 9.822], [2.186, 7.676, 9.835], [-4.437, 6.068, 9.903], [-4.244, 10.783, 11.778], [-0.046, 4.778, 11.906], [2.159, 3.181, 12.022], [-2.178, 3.124, 12.014], [-2.232, 9.015, 12.046], [-4.446, 4.528, 12.151], [2.314, 6.168, 12.939], [-6.943, 7.67, 14.115], [-2.971, 7.852, 14.365], [-4.041, 11.577, 14.568], [-1.993, 2.466, 14.634], [2.392, 4.001, 14.707], [-5.313, 4.795, 14.809], [0.118, 5.507, 14.806], [-2.507, 5.16, 15.58], [-0.335, 8.142, 15.658], [2.434, 6.255, 16.321], [-5.083, 7.125, 16.349], [0.259, 3.161, 16.419], [-2.917, 9.943, 16.473], [-7.893, 6.591, 16.865], [-5.688, 9.753, 17.004], [-0.263, 5.879, 17.469], [-4.579, 4.322, 17.472], [-2.467, 2.766, 17.545], [-2.414, 7.345, 17.612], [-2.425, 5.054, 18.252], [-0.266, 8.183, 18.294], [-6.377, 5.586, 18.326], [-0.658, 1.499, 18.351], [1.512, 4.618, 18.4], [-4.222, 8.648, 18.437], [-4.607, 11.238, 19.121], [-6.809, 8.152, 19.088], [1.487, 6.934, 19.733], [-0.688, 3.841, 19.73], [-2.001, 9.421, 19.755], [-4.187, 6.306, 19.737], [-3.529, 3.549, 20.046], [-1.358, 6.619, 20.037], [-0.251, 1.239, 20.844], [1.925, 4.317, 20.854], [-6.805, 5.866, 20.855], [-4.63, 8.936, 20.875], [-4.614, 11.244, 21.715], [-6.797, 8.159, 21.702], [-5.002, 4.602, 21.706], [-2.828, 7.662, 21.705], [-2.049, 2.509, 21.687], [0.117, 5.586, 21.685], [-0.26, 8.172, 22.284], [-2.444, 5.086, 22.295], [-2.838, 9.984, 23.069], [-5.024, 6.916, 23.09], [2.306, 6.337, 23.051], [0.149, 3.266, 23.058], [-7.884, 6.62, 23.364], [-5.709, 9.701, 23.354], [-4.604, 4.297, 24.153], [-2.429, 7.36, 24.164], [-2.459, 2.779, 24.128], [-0.289, 5.842, 24.152]]}}, {"contact_face": "(10-11)", "contact_strains_percent": [-2.8, -3.6], "area_angstrom2": 80.4, "formula": "Al20Cu34Ga18Sb36Si16Zr29", "electron_barrier_eV": 0.41, "hole_barrier_eV": 0.43, "interface_energy_J_per_m2": 1.0, "rough_electron_barriers_at_the_semiconductors_upper_and_lower_faces_from_the_field_in_its_middle_eV": [0.21, 0.62], "depth_of_the_deepest_atom_whose_bonding_differs_from_the_bulks_angstrom": 4.4, "k_mesh": [4, 2, 1], "largest_force_eV_per_angstrom": 0.113, "relaxation_settled": true, "thickest_mixed_layer_angstrom": 2.2, "contact_atoms": 79, "contact_atoms_over_3.6_angstrom_from_the_semiconductors": 48, "structure_from_the_learned_potential": {"lattice_angstrom": [[0.0, 6.152, 0.0], [-13.075, 0.0, 0.0], [-0.841, -0.01, 40.292]], "species": ["Cu", "Cu", "Si", "Si", "Zr", "Cu", "Cu", "Zr", "Si", "Si", "Cu", "Cu", "Zr", "Al", "Cu", "Zr", "Zr", "Ga", "Al", "Zr", "Cu", "Ga", "Ga", "Sb", "Sb", "Sb", "Sb", "Sb", "Sb", "Al", "Al", "Al", "Ga", "Ga", "Ga", "Sb", "Sb", "Sb", "Sb", "Al", "Sb", "Al", "Sb", "Al", "Ga", "Sb", "Ga", "Sb", "Ga", "Sb", "Sb", "Al", "Sb", "Al", "Sb", "Al", "Ga", "Sb", "Ga", "Sb", "Ga", "Sb", "Sb", "Al", "Sb", "Al", "Sb", "Al", "Ga", "Sb", "Ga", "Sb", "Ga", "Sb", "Sb", "Al", "Sb", "Sb", "Al", "Al", "Ga", "Sb", "Ga", "Ga", "Zr", "Sb", "Sb", "Sb", "Sb", "Sb", "Al", "Al", "Al", "Zr", "Zr", "Cu", "Cu", "Zr", "Zr", "Cu", "Cu", "Si", "Si", "Cu", "Zr", "Cu", "Zr", "Si", "Si", "Cu", "Cu", "Zr", "Zr", "Cu", "Cu", "Zr", "Zr", "Cu", "Cu", "Si", "Si", "Zr", "Zr", "Cu", "Cu", "Si", "Si", "Cu", "Cu", "Zr", "Zr", "Cu", "Cu", "Zr", "Zr", "Cu", "Cu", "Si", "Si", "Zr", "Zr", "Cu", "Cu", "Si", "Si", "Cu", "Cu", "Zr", "Zr", "Cu", "Cu", "Zr", "Zr"], "cartesian_positions_angstrom": [[-6.22, 1.039, -16.473], [-12.76, 4.132, -16.404], [-6.566, 4.869, -16.224], [-0.021, 1.784, -16.034], [-4.013, 5.367, -15.508], [-10.667, 4.974, -15.469], [-4.12, 1.858, -15.502], [-10.537, 2.224, -15.442], [-1.42, 4.93, -15.003], [-7.994, 1.657, -15.013], [-8.414, 4.182, -14.865], [-1.884, 1.105, -14.766], [-5.973, 3.2, -14.162], [-6.251, 0.008, -14.077], [-2.844, 3.287, -13.868], [-12.447, 0.104, -13.807], [-12.977, 3.172, -13.696], [-10.502, 4.281, -13.195], [-4.032, 1.251, -13.109], [-8.689, 0.028, -12.827], [-8.457, 2.9, -12.818], [-4.231, 4.837, -12.532], [-1.61, 5.05, -12.336], [-10.8, 1.812, -12.054], [-1.655, 1.641, -11.959], [-6.463, 1.575, -11.657], [-8.71, 4.781, -10.024], [-0.003, 4.719, -9.901], [-4.332, 4.535, -9.839], [-10.874, 3.232, -9.735], [-2.079, 3.081, -9.626], [-6.598, 3.196, -9.58], [-8.744, 6.119, -7.686], [-4.362, 6.156, -7.666], [-13.037, 6.137, -7.646], [-10.885, 1.562, -7.648], [-6.566, 1.502, -7.563], [-2.158, 1.469, -7.559], [-8.716, 4.62, -5.448], [-10.896, 3.076, -5.448], [-4.358, 4.62, -5.448], [-6.537, 3.076, -5.448], [0.0, 4.62, -5.448], [-2.179, 3.076, -5.448], [-8.716, 0.0, -3.269], [-10.896, 1.532, -3.269], [-4.358, 0.0, -3.269], [-6.537, 1.532, -3.269], [0.0, 0.0, -3.269], [-2.179, 1.532, -3.269], [-8.716, 4.62, -1.09], [-10.896, 3.076, -1.09], [-4.358, 4.62, -1.09], [-6.537, 3.076, -1.09], [0.0, 4.62, -1.09], [-2.179, 3.076, -1.09], [-8.716, 0.0, 1.09], [-10.896, 1.532, 1.09], [-4.358, 0.0, 1.09], [-6.537, 1.532, 1.09], [0.0, 0.0, 1.09], [-2.179, 1.532, 1.09], [-8.716, 4.62, 3.269], [-10.896, 3.076, 3.269], [-4.358, 4.62, 3.269], [-6.537, 3.076, 3.269], [0.0, 4.62, 3.269], [-2.179, 3.076, 3.269], [-8.716, 0.0, 5.448], [-10.896, 1.532, 5.448], [-4.358, 0.0, 5.448], [-6.537, 1.532, 5.448], [0.0, 0.0, 5.448], [-2.179, 1.532, 5.448], [-4.19, 4.384, 7.37], [-6.547, 3.186, 7.525], [-8.768, 4.676, 7.642], [-13.05, 4.577, 7.655], [-10.851, 3.02, 7.772], [-2.062, 2.757, 7.859], [-4.646, 6.015, 9.269], [-6.578, 1.55, 9.586], [-0.266, 0.28, 9.607], [-8.693, 0.034, 9.828], [-0.394, 2.959, 10.212], [-10.442, 2.011, 10.414], [-2.834, 1.27, 10.652], [-4.968, 4.65, 11.522], [-7.895, 4.258, 11.518], [-11.732, 4.815, 11.64], [-1.493, 5.21, 11.824], [-5.48, 1.9, 12.015], [-12.365, 1.215, 12.384], [-9.55, 0.07, 12.893], [-2.96, 3.068, 12.968], [-0.153, 3.304, 13.195], [-6.543, 0.023, 13.214], [-10.054, 3.094, 13.3], [-3.659, 0.054, 13.554], [-1.068, 1.038, 14.064], [-7.566, 4.116, 14.124], [-7.885, 1.754, 14.121], [-1.482, 4.87, 14.373], [-11.874, 1.841, 14.746], [-11.949, 5.373, 14.811], [-5.37, 4.841, 14.916], [-5.38, 2.269, 14.955], [-9.406, 4.883, 15.353], [-2.818, 1.803, 15.442], [-9.714, 1.065, 15.649], [-3.207, 4.107, 15.751], [-7.149, 6.149, 16.217], [-0.569, 3.059, 16.233], [-4.21, 0.196, 16.542], [-10.754, 3.277, 16.445], [-7.855, 3.062, 16.694], [-1.302, 6.144, 16.795], [-5.224, 4.1, 17.32], [-11.77, 1.043, 17.238], [-5.636, 1.771, 17.633], [-12.139, 4.857, 17.583], [-3.045, 2.3, 18.17], [-9.576, 5.361, 18.122], [-3.043, 4.869, 18.182], [-9.585, 1.79, 18.113], [-7.002, 4.851, 18.667], [-0.46, 1.787, 18.703], [-7.402, 1.029, 19.003], [-0.839, 4.12, 19.022], [-4.777, 6.154, 19.57], [-11.316, 3.061, 19.541], [-1.858, 0.202, 19.819], [-8.402, 3.259, 19.767], [-5.482, 3.08, 20.061], [-12.017, 6.144, 20.05], [-2.869, 4.127, 20.608], [-9.431, 1.032, 20.572], [-3.26, 1.803, 20.921], [-9.803, 4.829, 20.887], [-0.686, 2.297, 21.471], [-7.232, 5.37, 21.394], [-0.671, 4.875, 21.469], [-7.224, 1.785, 21.412], [-4.649, 4.865, 22.014], [-11.199, 1.788, 22.024], [-5.026, 1.048, 22.334], [-11.562, 4.106, 22.364], [-2.43, 6.174, 22.831], [-8.954, 3.029, 22.848], [-12.587, 0.213, 23.144], [-6.031, 3.261, 23.067], [-3.113, 3.088, 23.398], [-9.713, 6.104, 23.304]]}, "structure_relaxed_in_r2scan": {"lattice_angstrom": [[0.0, 6.152, 0.0], [-13.075, 0.0, 0.0], [-0.926, -0.01, 40.313]], "species": ["Cu", "Cu", "Si", "Si", "Zr", "Cu", "Cu", "Zr", "Si", "Si", "Cu", "Cu", "Zr", "Al", "Cu", "Zr", "Zr", "Ga", "Al", "Zr", "Cu", "Ga", "Ga", "Sb", "Sb", "Sb", "Sb", "Sb", "Sb", "Al", "Al", "Al", "Ga", "Ga", "Ga", "Sb", "Sb", "Sb", "Sb", "Al", "Sb", "Al", "Sb", "Al", "Ga", "Sb", "Ga", "Sb", "Ga", "Sb", "Sb", "Al", "Sb", "Al", "Sb", "Al", "Ga", "Sb", "Ga", "Sb", "Ga", "Sb", "Sb", "Al", "Sb", "Al", "Sb", "Al", "Ga", "Sb", "Ga", "Sb", "Ga", "Sb", "Sb", "Al", "Sb", "Sb", "Al", "Al", "Ga", "Sb", "Ga", "Ga", "Zr", "Sb", "Sb", "Sb", "Sb", "Sb", "Al", "Al", "Al", "Zr", "Zr", "Cu", "Cu", "Zr", "Zr", "Cu", "Cu", "Si", "Si", "Cu", "Zr", "Cu", "Zr", "Si", "Si", "Cu", "Cu", "Zr", "Zr", "Cu", "Cu", "Zr", "Zr", "Cu", "Cu", "Si", "Si", "Zr", "Zr", "Cu", "Cu", "Si", "Si", "Cu", "Cu", "Zr", "Zr", "Cu", "Cu", "Zr", "Zr", "Cu", "Cu", "Si", "Si", "Zr", "Zr", "Cu", "Cu", "Si", "Si", "Cu", "Cu", "Zr", "Zr", "Cu", "Cu", "Zr", "Zr"], "cartesian_positions_angstrom": [[-6.23, 1.039, -16.496], [-12.755, 4.143, -16.442], [-6.562, 4.865, -16.265], [-0.012, 1.786, -16.056], [-4.027, 5.385, -15.544], [-10.714, 5.049, -15.447], [-4.091, 1.851, -15.558], [-10.539, 2.262, -15.493], [-1.432, 4.915, -15.034], [-8.021, 1.654, -15.006], [-8.433, 4.186, -14.925], [-1.891, 1.076, -14.817], [-5.961, 3.156, -14.273], [-6.32, -0.046, -14.085], [-2.908, 3.294, -13.912], [-12.513, 0.088, -13.718], [-12.987, 3.161, -13.714], [-10.483, 4.273, -13.211], [-4.056, 1.206, -13.132], [-8.716, 0.02, -12.739], [-8.468, 2.86, -12.905], [-4.402, 4.78, -12.543], [-1.786, 5.043, -12.398], [-10.807, 1.849, -12.062], [-1.673, 1.628, -11.971], [-6.451, 1.596, -11.696], [-8.696, 4.768, -9.992], [0.052, 4.756, -9.94], [-4.32, 4.551, -9.835], [-10.861, 3.21, -9.692], [-2.047, 3.117, -9.664], [-6.564, 3.184, -9.578], [-8.724, 6.11, -7.67], [-4.338, 6.167, -7.664], [-13.04, 6.124, -7.653], [-10.875, 1.53, -7.62], [-6.556, 1.491, -7.557], [-2.138, 1.497, -7.584], [-8.716, 4.62, -5.448], [-10.896, 3.076, -5.448], [-4.358, 4.62, -5.448], [-6.537, 3.076, -5.448], [0.0, 4.62, -5.448], [-2.179, 3.076, -5.448], [-8.716, 0.0, -3.269], [-10.896, 1.532, -3.269], [-4.358, 0.0, -3.269], [-6.537, 1.532, -3.269], [0.0, 0.0, -3.269], [-2.179, 1.532, -3.269], [-8.716, 4.62, -1.09], [-10.896, 3.076, -1.09], [-4.358, 4.62, -1.09], [-6.537, 3.076, -1.09], [0.0, 4.62, -1.09], [-2.179, 3.076, -1.09], [-8.716, 0.0, 1.09], [-10.896, 1.532, 1.09], [-4.358, 0.0, 1.09], [-6.537, 1.532, 1.09], [0.0, 0.0, 1.09], [-2.179, 1.532, 1.09], [-8.716, 4.62, 3.269], [-10.896, 3.076, 3.269], [-4.358, 4.62, 3.269], [-6.537, 3.076, 3.269], [0.0, 4.62, 3.269], [-2.179, 3.076, 3.269], [-8.716, 0.0, 5.448], [-10.896, 1.532, 5.448], [-4.358, 0.0, 5.448], [-6.537, 1.532, 5.448], [0.0, 0.0, 5.448], [-2.179, 1.532, 5.448], [-4.184, 4.38, 7.378], [-6.561, 3.192, 7.536], [-8.844, 4.623, 7.628], [-13.128, 4.606, 7.596], [-10.992, 2.982, 7.781], [-2.046, 2.74, 7.849], [-4.547, 5.981, 9.323], [-6.51, 1.498, 9.554], [-0.249, 0.419, 9.401], [-8.664, 0.023, 9.777], [-0.309, 2.988, 10.17], [-10.389, 1.981, 10.501], [-2.754, 1.277, 10.687], [-4.953, 4.621, 11.581], [-7.888, 4.286, 11.526], [-11.66, 4.82, 11.674], [-1.4, 5.246, 11.8], [-5.432, 1.882, 11.977], [-12.378, 1.219, 12.343], [-9.496, 0.063, 12.972], [-2.865, 3.064, 12.969], [-0.063, 3.313, 13.241], [-6.484, 0.068, 13.256], [-10.002, 3.124, 13.389], [-3.606, 0.043, 13.584], [-1.004, 1.046, 14.112], [-7.511, 4.136, 14.17], [-7.825, 1.785, 14.154], [-1.412, 4.877, 14.373], [-11.801, 1.825, 14.733], [-11.894, 5.395, 14.868], [-5.319, 4.851, 14.948], [-5.324, 2.301, 14.942], [-9.362, 4.894, 15.413], [-2.774, 1.818, 15.451], [-9.674, 1.067, 15.703], [-3.155, 4.121, 15.764], [-7.092, 6.149, 16.224], [-0.515, 3.05, 16.22], [-4.172, 0.225, 16.566], [-10.733, 3.287, 16.478], [-7.827, 3.069, 16.708], [-1.307, 6.133, 16.81], [-5.205, 4.113, 17.358], [-11.763, 1.047, 17.276], [-5.604, 1.792, 17.632], [-12.13, 4.863, 17.605], [-3.031, 2.338, 18.177], [-9.571, 5.407, 18.151], [-3.027, 4.884, 18.198], [-9.555, 1.812, 18.118], [-7.007, 4.862, 18.686], [-0.466, 1.791, 18.712], [-7.388, 1.043, 18.999], [-0.833, 4.12, 19.022], [-4.77, 6.148, 19.546], [-11.298, 3.036, 19.527], [-1.872, 0.228, 19.828], [-8.419, 3.289, 19.777], [-5.519, 3.077, 20.082], [-12.066, 6.12, 20.08], [-2.905, 4.133, 20.615], [-9.464, 1.028, 20.58], [-3.286, 1.81, 20.914], [-9.829, 4.833, 20.89], [-0.722, 2.332, 21.463], [-7.268, 5.407, 21.411], [-0.726, 4.887, 21.476], [-7.26, 1.799, 21.4], [-4.696, 4.865, 22.01], [-11.247, 1.797, 22.014], [-5.078, 1.05, 22.305], [-11.613, 4.11, 22.344], [-2.482, 6.168, 22.816], [-8.987, 3.007, 22.828], [-12.657, 0.234, 23.106], [-6.093, 3.272, 23.058], [-3.178, 3.091, 23.398], [-9.804, 6.091, 23.332]]}}], "notes_on_the_results": {"notes": ["in 2 of its 3 cells the two crystals have mixed, so the interface isn't abrupt: the barrier there is that of the mixed layer found, and not of the contact's own crystal and face, and the interface energy includes the heat of that reaction, as far as this thin cell and short search let it go", "the search could add or remove atoms at the chemical potentials given, as if from a reservoir, and the interface energy includes what that gained; had the two crystals been their only source, with pure elements left over or the alloy's proportions shifted, the same cells would give 1.48 J/m², or less if those elements reacted in turn"]}, "run_times": ["structure search with the learned potential PET-MAD, 3 runs (147 to 153 atoms): 761 to 1,033 s each on 16 vCPUs (AMD EPYC).", "r²SCAN relaxation in our DFT code, 3 runs (147 to 153 atoms): 171 to 483 s each on 16 vCPUs (AMD EPYC).", "r²SCAN single point in our DFT code (150 atoms): 664 s on 16 vCPUs (AMD EPYC).", "r²SCAN single point in our DFT code (147 atoms): 124 s on 60 vCPUs (AMD EPYC).", "r²SCAN single point in our DFT code (153 atoms): 128 s on 16 vCPUs (AMD EPYC)."]}